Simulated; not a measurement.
{"formula": "Tl4Ta2S11", "space_group": "P-1", "property": "surface energy and band edges", "of": {"face": "(0 0 1)", "termination": "Tl, with S at 0.27 Å beneath it as cut"}, "method": {"name": "r²SCAN+rVV10 on a slab, with HSE06 for the band edges that are marked so", "program": "dft", "known_error": "In our tests on ten faces, ionisation energies were on average 0.4 eV off in HSE06 and 0.8 in r²SCAN, and up to 1.1 and 1.7 too low (MgO), and seven faces' affinities 0.3 and 0.4 eV off on average, and up to 0.9 and 1.2; the surface energy is untested."}, "notes": ["The slab is bare and stoichiometric. A learned potential (PET-OMat) chose its cut and starting positions, from which r²SCAN+rVV10 relaxed it, with its middle held. A reconstruction may have been missed.", "The remaining notes are on the crystal's structure and ground state.", "The gap in r²SCAN+rVV10 is typically 20 to 30% too narrow, by our tests."], "structure": {"cell": {"a": 7.716, "b": 8.872, "c": 13.251, "alpha": 73.02, "beta": 88.76, "gamma": 85.9}, "sites": [["Tl", "2i", 0.0035, 0.278, 0.3834], ["Tl", "2i", 0.2494, 0.5902, 0.9169], ["Tl", "2i", 0.2819, 0.0278, 0.9316], ["Tl", "2i", 0.4347, 0.2391, 0.522], ["Ta", "2i", 0.1644, 0.8887, 0.3105], ["Ta", "2i", 0.3824, 0.631, 0.198], ["S", "2i", 0.0295, 0.3208, 0.616], ["S", "2i", 0.0966, 0.9337, 0.7484], ["S", "2i", 0.1028, 0.5589, 0.1532], ["S", "2i", 0.1081, 0.8003, 0.1318], ["S", "2i", 0.1322, 0.1381, 0.1693], ["S", "2i", 0.2296, 0.9593, 0.4571], ["S", "2i", 0.2307, 0.5989, 0.3903], ["S", "2i", 0.3826, 0.5156, 0.685], ["S", "2i", 0.4583, 0.3467, 0.257], ["S", "2i", 0.4666, 0.8675, 0.2465], ["S", "2i", 0.4813, 0.2994, 0.9636]], "relaxed_in": "r²SCAN+rVV10", "starting_structure": "a measured one from the Crystallography Open Database", "slab": {"atoms": 68, "thickness_A": 25.3, "surface_cell": {"a": 7.72, "b": 8.87, "gamma": 85.9}}}, "values": {"surface_energy_J_per_m2": 0.27, "ionisation_energy_eV": 5.21, "electron_affinity_eV": 3.63, "ionisation_energy_hse06_eV": 5.45, "electron_affinity_hse06_eV": 3.31, "gap_at_face_eV": 1.59, "tensile_surface_stress_averaged_over_directions_N_per_m": 0.1, "outer_atoms_move_out_from_slab_middle_A": {"Tl": -0.18}}, "ground_state": {"method": "r²SCAN+rVV10", "program": "dft", "energy_above_hull_meV_per_atom": 0, "magnetic_order": "none"}, "notes_on_the_results": {"notes": ["The cut breaks 17.6 Tl–S (3.15 to 3.44 Å) bonds per nm², besides 2.9 Tl–Tl (3.78 Å) contacts, for the two new faces together.", "The values leave out spin–orbit coupling, which takes the crystal's gap from 1.59 to 1.54 eV, and can move both band edges.", "Another cut of this face gives 0.28 J/m²."]}, "run_times": {"this_property": ["The learned potential PET-OMat, first guess at the structure, which DFT may not use (34 atoms): 12 s on 4 vCPUs (AMD EPYC).", "The learned potential PET-OMat, screening and relaxations of candidate slabs, 3 runs (at most 128 atoms): from 2.1 min (1 face) to 14 min (15 faces) on 16 vCPUs, summing to 18 min.", "r²SCAN+rVV10 relaxation in a fixed cell, 8 runs (cell with vacuum): from 35 s (34 atoms, 6 k-points, 9 steps) to 2.1 min (102 atoms, 4 k-points, 8 steps) on 16 vCPUs, summing to 9.4 min.", "r²SCAN+rVV10 single point, 15 runs: from 7 s (34 atoms, 18 k-points) to 67 s (102 atoms, 6 k-points, cell with vacuum) on 16 vCPUs, summing to 7.7 min.", "r²SCAN+rVV10 single point with band energies, 6 runs: from 12 s (34 atoms, 12 k-points, bands at 1 k-point) to 3.7 min (102 atoms, 4 k-points, bands at 14 k-points, cell with vacuum) on 16 vCPUs (Intel Xeon), summing to 10 min.", "HSE06 single point with band energies (34 atoms, 8 k-points, bands at 5 k-points): 50 s on 32 vCPUs (Intel Xeon).", "HSE06 single point, 4 runs (cell with vacuum): from 75 s to 1.8 min (both of those: 34 atoms, 4 k-points) on 16 vCPUs (Intel Xeon), summing to 6.2 min.", "Together these used 14 vCPU-hours.", "These runs were for 4 cuts of its faces together."]}}